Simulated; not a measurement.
{"formula": "MgAuP", "space_group": "P3m1", "property": "Mössbauer parameters", "of": {"nucleus": "197Au"}, "method": {"name": "r²SCAN", "program": "dft", "known_error": "Those of linear gold(I) were 11 to 38% too small, and those of square-planar gold(III) up to 1.9 mm/s off, most of all where the measured one is near zero."}, "notes": ["Spin–orbit coupling is left out, which can move the gradients at and beside Au. In our tests it moved some heavy elements' by next to nothing, and Bi's in Bi₂Se₃ by over half.", "The line was fitted to shifts from −1.47 to +2.45 mm/s, so one outside that range may be further off."], "structure": {"cell": {"a": 4.133, "c": 8.157}, "sites": [["Mg", "1a", 0, 0, 0], ["Mg", "1b", "1/3", "2/3", 0.3028], ["Au", "1a", 0, 0, 0.5013], ["Au", "1c", "2/3", "1/3", 0.82], ["P", "1c", "2/3", "1/3", 0.1174], ["P", "1c", "2/3", "1/3", 0.5335]], "relaxed_in": "r²SCAN", "starting_structure": "a calculated one from the Alexandria database"}, "values": {"sites": {"Au1": {"isomer_shift_mm_per_s": null, "quadrupole_splitting_mm_per_s": 5.37, "Vzz_1e21_V_per_m2": 50.6, "asymmetry": 0, "Vzz_axis": "along c"}, "Au2": {"isomer_shift_mm_per_s": null, "quadrupole_splitting_mm_per_s": -6.16, "Vzz_1e21_V_per_m2": -58.1, "asymmetry": 0, "Vzz_axis": "along c (towards a neighbouring P)"}}}, "ground_state": {"method": "r²SCAN", "program": "dft", "energy_above_hull_meV_per_atom": 86, "magnetic_order": "none"}, "notes_on_the_results": {"notes": ["The parameters are for atoms at rest. Velocities are for the γ ray of 77.3 keV. The splitting has the sign of eQVzz, for the ground level's tabulated quadrupole moment Q of +547 mb (Stone, IAEA, INDC(NDS)-0833, 2021). A site's number counts its element's sites in the structure's order.", "At Au1 the isomer shift comes out as +3.85 mm/s.", "At Au2 the isomer shift comes out as +4.74 mm/s.", "By Löwdin's projections in the DFT code, Au1's d orbitals hold 9.64 electrons, and dxy + dx²−y² − (dxz + dyz)/2 − dz² is −0.09, with z along the axis of Vzz; Au2's d orbitals hold 9.69 electrons, and dxy + dx²−y² − (dxz + dyz)/2 − dz² is +0.21, with z along the axis of Vzz. These counts move charge from anions to cations, so they compare only between sites with like neighbours, and to about 0.03 electron. A positive imbalance makes Vzz more positive, but uneven p orbitals, which aren't counted, often outweigh it.", "The isomer shift is against a source in Pt, from the density at the nucleus by a straight line that is fitted to the measured shifts of 12 sites. It misses those by nearly a fifth of their range, so the shift isn't given as a value."]}, "run_times": {"this_property": ["r²SCAN single point with electric field gradients (6 atoms, 4,000 k-points): 97 s on 4 vCPUs (Intel Xeon).", "r²SCAN single point with electric field gradients on a coarser k-mesh as a check (6 atoms, 1,944 k-points): 19 s on 4 vCPUs (Intel Xeon).", "r²SCAN single point (6 atoms, 882 k-points): 36 s on 4 vCPUs (Intel Xeon).", "Together these used 10 vCPU-minutes."]}}